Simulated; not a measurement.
{"formula": "Fe3RhSb8", "space_group": "P2/m", "property": "Mössbauer parameters", "of": {"nucleus": "121Sb"}, "method": {"name": "r²SCAN", "program": "dft", "known_error": "In our tests its isomer shifts missed 16 measured ones by 0.5 mm/s on average, and its quadrupole couplings missed 83 measured ones of various elements, three of them Sb's, by 10% in the median."}, "notes": ["The parameters are for atoms at rest. Velocities are for the γ ray of 37.13 keV. The coupling is eQVzz, for the ground level's tabulated quadrupole moment Q of −543 mb (Stone, IAEA, INDC(NDS)-0833, 2021). A site's number counts its element's sites in the structure's order.", "The hyperfine field rests on the calculated magnetic order, leaves out its orbital and dipolar parts, and isn't given as a value. At Sb in Pd₂MnSb it was 15% too large (Phys. Rev. C 13, OSTI 7362589).", "The isomer shift is against InSb, from the density at the nucleus by a straight line that is fitted to the measured shifts of 16 sites. In our tests that line put InSb itself at +0.47 mm/s, and not at zero. How well it ranks similar crystals hasn't been tested.", "Spin–orbit coupling is left out, which can move the gradients at and beside Sb. In our tests it moved some heavy elements' by next to nothing, and Bi's in Bi₂Se₃ by over half.", "The gradients are those of the magnetic state, whose order, uneven filling of the orbitals or slight distortion can give a site a gradient or an asymmetry that the structure's symmetry forbids.", "A range runs over a site's atoms, which the magnetic state makes differ.", "The remaining notes are on the crystal's structure and ground state.", "r²SCAN puts the magnetic metals Cr, Fe and Co too low in energy beside many of their compounds, so one that has been made can seem unstable, most of all where that element is among its competing phases.", "r²SCAN can give a metal moments that are too large, or that the real one lacks, and can choose the wrong order."], "caution": "The crystal's structure or ground state is in some doubt; see the notes after the results.", "structure": {"cell": {"a": 5.69, "b": 3.439, "c": 13.112, "beta": 89.93}, "sites": [["Fe", "1a", 0, 0, 0], ["Fe", "2n", 0.5008, 0.5, 0.7514], ["Rh", "1c", 0, 0, 0.5], ["Sb", "2m", 0.1991, 0, 0.6825], ["Sb", "2m", 0.1978, 0, 0.1781], ["Sb", "2n", 0.3032, 0.5, 0.9297], ["Sb", "2n", 0.3107, 0.5, 0.4276]], "relaxed_in": "r²SCAN", "starting_structure": "a calculated one, made by putting other elements into a structure from the Materials Project or the Crystallography Open Database and relaxing it with the learned potential PET-OMat"}, "values": {"sites": {"Sb1": {"isomer_shift_mm_per_s": {"from": -0.54, "to": -0.4}, "quadrupole_coupling_mm_per_s": {"from": 8.5, "to": 9.01}, "Vzz_1e21_V_per_m2": {"from": -20.6, "to": -19.4}, "asymmetry": {"from": 0.17, "to": 0.22}, "contact_hyperfine_field_T": null}, "Sb2": {"isomer_shift_mm_per_s": {"from": -0.47, "to": -0.41}, "quadrupole_coupling_mm_per_s": {"from": 8.45, "to": 10.29}, "Vzz_1e21_V_per_m2": {"from": -23.5, "to": -19.3}, "asymmetry": {"from": 0.01, "to": 0.1}, "contact_hyperfine_field_T": null}, "Sb3": {"isomer_shift_mm_per_s": {"from": -0.5, "to": -0.43}, "quadrupole_coupling_mm_per_s": {"from": 8.47, "to": 10.04}, "Vzz_1e21_V_per_m2": {"from": -22.9, "to": -19.3}, "asymmetry": {"from": 0.16, "to": 0.21}, "contact_hyperfine_field_T": null}, "Sb4": {"isomer_shift_mm_per_s": {"from": -0.43, "to": -0.41}, "quadrupole_coupling_mm_per_s": {"from": 7.97, "to": 10.36}, "Vzz_1e21_V_per_m2": {"from": -23.6, "to": -18.2}, "asymmetry": {"from": 0.28, "to": 0.69}, "contact_hyperfine_field_T": null}}, "mean_isomer_shift_mm_per_s": -0.45}, "ground_state": {"method": "r²SCAN", "program": "dft", "energy_above_hull_meV_per_atom": 85, "magnetic_order": "ferrimagnetic", "kind_of_order_is_decided_in_this_method": false}, "notes_on_the_results": {"notes": ["At Sb1 the calculation gives a contact hyperfine field of −0.8 to +5.1 T, counted as positive along the crystal's net spin moment.", "At Sb2 the calculation gives a contact hyperfine field of +0.4 to +5.4 T, counted as positive along the crystal's net spin moment.", "At Sb3 the calculation gives a contact hyperfine field of −3.2 to +9.3 T, counted as positive along the crystal's net spin moment.", "At Sb4 the calculation gives a contact hyperfine field of +2.5 T, counted as positive along the crystal's net spin moment.", "By Löwdin's projections, Sb2's valence shell holds 1.72 s and 3.40 p electrons, of which the p orbital along the axis of Vzz holds 1.27 electrons, and the two across it 1.07 each on average; Sb3's valence shell holds 1.72 s and 3.40 p electrons, of which the p orbital along the axis of Vzz holds 1.27 electrons, and the two across it 1.07 each on average; Sb4's valence shell holds 1.68 s and 3.26 p electrons, of which the p orbital along the axis of Vzz holds 1.22 electrons, and the two across it 1.02 each on average. These counts move charge from anions to cations, so they compare only between sites with like neighbours, and to about 0.03 electron. In our tests such counts followed large changes of a gradient, but not always those of about 10%. In a few test crystals an s electron was worth about −19 mm/s of shift, and a p electron +1.", "The remaining notes are on the crystal's structure and ground state.", "The magnetic order is undecided, since the lowest states are too close to rank with confidence.", "In its magnetic order, a distortion shifts atoms by up to 0.05 Å, which is averaged out in the structure that is given."]}, "run_times": {"this_property": ["r²SCAN single point with electric field gradients, 2 runs (24 atoms, spin-polarised): 3.1 min (168 k-points) and 3.9 min (392 k-points) on 16 vCPUs (AMD EPYC).", "r²SCAN single point (24 atoms, 168 k-points, spin-polarised): 5.8 min on 16 vCPUs (AMD EPYC).", "Together these used 3.4 vCPU-hours."]}}